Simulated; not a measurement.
{"subject": "HfS₂ with N on 1.04% of the S sites (3.1×10²⁰ cm⁻³)", "series": ["Dopants on 1.04% of the S sites of HfS₂ (3.1×10²⁰ cm⁻³)", "N on S in HfS₂"], "host": {"name": "HfS₂", "space_group": "P-3m1", "conventional_vectors_ang": {"a": [1.815, -3.144, 0.0], "b": [1.815, 3.144, 0.0], "c": [0.0, 0.0, 5.88]}, "about": "Its lattice was relaxed beforehand in our DFT code, with r²SCAN+rVV10. It's the bulk layered crystal, and not a monolayer. Where the cell has several layers, only one holds a dopant.", "conduction_edge_at": "L", "valence_edge_at": "a point 0.17 Å⁻¹ from Γ"}, "cell": {"about": "One neutral dopant in a periodic cell with the undoped lattice, so the dopants form an ordered array, all of them substitutional, with no pairs, clusters or compensating defects. It doesn't show whether so much can be dissolved, or how much of it would be active in a real sample. In particular, one neutral dopant can't form a negative DX centre by taking another's electron.", "formula": "Hf48S95N", "nearest_dopants_apart_ang": 14.5, "vectors_ang": [[7.261, 12.576, 0.0], [-7.261, 12.576, 0.0], [0.0, 0.0, 17.64]]}, "structure": {"method": "r²SCAN+rVV10 in VASP 6.6.1 (our patched build), on a k-mesh of 3×3×3, through Γ, with our own optimiser. PBEsol first relaxed 6 starts with no symmetry in a cell of 72 atoms: the dopant on its site, with its neighbours moved out or in, with a bond broken in either of two ways, and shaken. r²SCAN+rVV10 then relaxed the lowest few there, each with the symmetry that it nearly had, and the best once more with no symmetry and a bond stretched. The lowest, and up to three others that might be lower at this concentration, were then relaxed in this cell. A form with less symmetry is taken only if it's lower by about 0.03 eV. In r²SCAN+rVV10, a dopant whose valence differs from the replaced atom's began with a moment, and unless one is given lost it, or was lower without it. A hybrid's own relaxation, which wasn't run, might trap a carrier that this leaves free.", "site": "S site, beside 3 Hf", "point_group": "3m", "keeps_the_site's_symmetry": true, "dopant's_move_ang": 0.67, "bonds_ang": ["Hf 2.038", "Hf 2.038", "Hf 2.038"], "the_replaced_atom's_bonds_ang": ["Hf 2.539", "Hf 2.539", "Hf 2.539"], "atoms_near_the_dopant_ang": ["N 0.000 0.000 0.000", "Hf 0.000 -1.910 -0.712", "Hf -1.654 0.955 -0.712", "Hf 1.654 0.955 -0.712", "S 0.000 2.155 -2.241", "S 1.866 -1.077 -2.241", "S -1.866 -1.077 -2.241", "S 1.800 -3.113 0.676", "S -1.800 -3.113 0.676", "S -1.796 3.116 0.676", "S 1.796 3.116 0.676", "S 3.597 -0.002 0.676", "S -3.597 -0.002 0.676"]}, "lattice_strain": {"method": "r²SCAN+rVV10 in VASP 6.6.1 (our patched build): the doped cell's stress, less the undoped cell's and corrected for the plane waves' cutoff and the forces left on its atoms, over the host's stiffness. This is the strain that would free the cell, to first order, averaged over the dopant's orientations. It includes the free carriers' own effect. The bands below are at the undoped lattice, and the gap's further change is the undoped host's under this strain, in r²SCAN+rVV10.", "known_error": "Against measured lattices, for 17 dopants in Si, Ge, diamond, GaAs, GaSb and two oxides, the median error in the strain over the dopants' density was 0.25 Å³, or 9%, with every sign right, which passed our check. In those oxides, Nb's in SrTiO₃ was 1% too large, and Sn's in In₂O₃ 37% too small. It has no layered host.", "mean_linear_strain_percent": -0.207, "by_axis_percent": {"across c": -0.072, "along c": -0.475}, "linear_strain_over_the_dopants'_density_ang3": -6.66, "gap's_further_change_eV": -0.027}, "bands": {"method": "Each method is a self-consistent run in VASP 6.6.1 (our patched build) on the structure above, with a Gaussian smearing of 0.08 eV and no spin–orbit coupling. Our own script unfolds its orbitals by projecting them on the host's Bloch states. A doped cell's band edge is where most of the weight of the host's edge state has gone, so the dopant's own states may lie in the gap beyond it. Where the dopant splits degenerate states, an edge or valley is the mean of those that fold onto one k-point of the cell. Changes are from the same cell with no dopant, and an edge's own shift is against the mean potential at the cores of the host's atoms beyond the dopant's neighbours. A share on an atom is that of the weight within all the atoms' spheres. Carriers count as free where over half of their orbital (or 35%, if that gives a whole number of them) lies on the host's few states nearest the edge, or nearly all on its nearest dozen, and the edge itself holds some. Two filled orbitals that share one such state evenly count as one. The plane waves reach 430 eV, with the PAW files Hf_pv, N_GW and S_GW. The undoped host's Fermi surface for that many carriers comes from fine k-meshes of its primitive cell, in the same method, at 0 K, and gives the rigid bands' values. The unfolded band's shift and slope at 2 pairs of k-points then give the values with the dopant, and those with the same carriers in a uniform background in its place. Those points lie away from the array's Bragg planes, on HSE06's surface for the nearest of 0.5, 1, 2 or 3 carriers in the cell. An ordered array also slows an orbital just by mixing in the host's states that it folds nearby, as a random alloy wouldn't. So the slope is divided by that which the same mixture of up to 14 of the nearest would have in the rigid bands. The Fermi level and the edges keep the array's repulsion between those states, except among nearly level ones, whose mean is taken. The optical mass is ne²/ε₀ωp², with ωp unscreened, so a measured plasma edge lies lower by about √ε∞. It has no enhancement by phonons. None of these functionals has the carriers' dynamical screening, which narrows a real doped crystal's gap, and only the hybrid has part of their exchange. The array folds host states near the valence edge onto each other, and the dopant's self-consistent potential mixes them. The scattering potential is the root-mean-square matrix element between those that first become nearly level, about 0.02 eV from the edge and 0.50 Å⁻¹ apart, times the cell's volume. Where a second band is nearly level at the same wavevector, the mean includes the element with it too, which may be zero by symmetry. In the Born approximation the rate of scattering between them goes as its square. It isn't a mobility, and says nothing of scattering between other states. It's left out where the dopant mixes them strongly with further levels.", "known_error": "The masses missed our check against measured plasma energies: for 10 pairs of host and dopant, HSE06's median error was 32%, and the meta-GGAs' 19 to 34%. In HSE06, Mo in In₂O₃ got no mass, and counts as a miss. P in Ge was within 1%, Sn in In₂O₃ about 10% too light, C in GaAs 45% too heavy, and Nb in SrTiO₃ 65% too light. Two labs' masses for Al in ZnO themselves differ by a factor of 1.8. The rise of the absorption edge, or of the Fermi level over the valence edge, missed our check: for 10 donors in oxides and GaN, HSE06's was always above the measured one, by a median of 0.24 eV, or 82%, and the meta-GGAs' by 0.23 to 0.29 eV. It had the right order in 39 of the 41 pairs of one lab's samples that differ by over 0.05 eV. The gap's narrowing by carriers missed our check: for Si in β-Ga₂O₃ and Zn in GaAs, HSE06 gave only about 12% of that inferred from measurements, and the meta-GGAs about 5%. In our tests on F in ZnO and Al in Si, a cutoff of 620 eV with finer grids moved the meta-GGAs' change of gap, Fermi level and mass by at most 1%. For Al in 54 atoms of Si, a finer k-mesh moved HSE06's by 3%, 1% and under 1%. The array's shape matters. For 147 dopants in two shapes of cell, scaled to one concentration, r²SCAN's change of gap differed by a median of 0.012 eV (28% of it), and for one in ten by over 0.04 eV, or more than its own size. Between two shapes of cell, for 120 donors and acceptors in r²SCAN, the dopant's effect on the Fermi level differed by a median of 0.006 eV (2% of its depth), and for one in ten by over 0.04 eV (9%). Its effect on the mass differed by under 4% of the mass for nine in ten. ", "r²SCAN, a meta-GGA": {"k_mesh": "3×3×3, through Γ", "spin": "It was run without spin.", "outcome": "Each dopant gives 1 free hole to the host's valence band, or 3.1×10²⁰ cm⁻³.", "undoped_gap_eV": 1.387, "gap_change_eV": 0.016, "conduction_edge": {"shift_eV": 0.026, "weight_kept_percent": 93, "on_the_dopant_percent": 0.0, "split_between": [{"shift_eV": -0.035, "weight_percent": 78}, {"shift_eV": 0.324, "weight_percent": 12}]}, "valence_edge": {"shift_eV": 0.01, "weight_kept_percent": 97, "on_the_dopant_percent": 0.1}, "free_holes": {"with_the_dopant": {"fermi_level_below_the_valence_edge_eV": 0.061, "fermi_level_below_the_conduction_edge_eV": 1.464, "optical_mass_in_electron_masses": 0.834, "unscreened_plasma_energy_eV": 0.716}, "undoped_in_a_uniform_background": {"gap_change_eV": 0.011, "fermi_level_below_the_valence_edge_eV": 0.061, "optical_mass_in_electron_masses": 0.818, "unscreened_plasma_energy_eV": 0.723}, "undoped_with_rigid_bands": {"fermi_level_below_the_valence_edge_eV": 0.061, "optical_mass_in_electron_masses": 0.816, "optical_mass_by_axis": {"across c": 2.39, "along c": 0.352}, "unscreened_plasma_energy_eV": 0.724, "states_at_the_fermi_level_per_eV_cm3": 4.7e+21}, "rigid_bands'_change_with_spin_orbit_coupling": {"fermi_level's_depth_eV": 0.001, "optical_mass_percent": 3}}, "band_at_the_fermi_surface": {"slope_over_the_undoped_band's": 0.98, "at_each_pair_of_k_points": [1.0, 0.96], "with_only_the_seven_nearest_put_down_to_the_array": 0.98, "with_the_array's_own_slowing": 0.97, "weight_kept_percent": 93, "on_the_dopant_percent": 0.1, "on_the_replaced_atom_when_undoped_percent": 1.0}, "scattering_potential_for_holes_eV_ang3": 21.0}, "TASK, a meta-GGA made for band gaps": {"k_mesh": "3×3×3, through Γ", "spin": "It was run without spin.", "outcome": "Each dopant gives 1 free hole to the host's valence band, or 3.1×10²⁰ cm⁻³.", "undoped_gap_eV": 1.939, "gap_change_eV": 0.012, "conduction_edge": {"shift_eV": 0.026, "weight_kept_percent": 93, "on_the_dopant_percent": 0.0, "split_between": [{"shift_eV": -0.042, "weight_percent": 77}, {"shift_eV": 0.35, "weight_percent": 13}]}, "valence_edge": {"shift_eV": 0.014, "weight_kept_percent": 96, "on_the_dopant_percent": 0.2}, "free_holes": {"undoped_in_a_uniform_background": {"gap_change_eV": 0.013, "fermi_level_below_the_valence_edge_eV": 0.055, "optical_mass_in_electron_masses": 0.901, "unscreened_plasma_energy_eV": 0.689}, "undoped_with_rigid_bands": {"fermi_level_below_the_valence_edge_eV": 0.055, "optical_mass_in_electron_masses": 0.898, "optical_mass_by_axis": {"across c": 2.53, "along c": 0.392}, "unscreened_plasma_energy_eV": 0.69, "states_at_the_fermi_level_per_eV_cm3": 5.2e+21}}, "scattering_potential_for_holes_eV_ang3": 18.0, "notes": ["We couldn't follow the unfolded band at the sampled k-points, where the dopant mixes strongly with it or another band crosses it, so it's given no Fermi level or mass."]}, "LAK, a meta-GGA made for gaps and bonding": {"k_mesh": "3×3×3, through Γ", "spin": "It was run without spin.", "outcome": "Each dopant gives 1 free hole to the host's valence band, or 3.1×10²⁰ cm⁻³.", "undoped_gap_eV": 1.619, "gap_change_eV": 0.018, "conduction_edge": {"shift_eV": 0.03, "weight_kept_percent": 95, "on_the_dopant_percent": 0.0, "split_between": [{"shift_eV": -0.042, "weight_percent": 77}, {"shift_eV": 0.332, "weight_percent": 13}]}, "valence_edge": {"shift_eV": 0.013, "weight_kept_percent": 97, "on_the_dopant_percent": 0.2}, "free_holes": {"with_the_dopant": {"fermi_level_below_the_valence_edge_eV": 0.062, "fermi_level_below_the_conduction_edge_eV": 1.699, "optical_mass_in_electron_masses": 0.867, "unscreened_plasma_energy_eV": 0.703}, "undoped_in_a_uniform_background": {"gap_change_eV": 0.011, "fermi_level_below_the_valence_edge_eV": 0.063, "optical_mass_in_electron_masses": 0.836, "unscreened_plasma_energy_eV": 0.715}, "undoped_with_rigid_bands": {"fermi_level_below_the_valence_edge_eV": 0.063, "optical_mass_in_electron_masses": 0.834, "optical_mass_by_axis": {"across c": 2.46, "along c": 0.359}, "unscreened_plasma_energy_eV": 0.717, "states_at_the_fermi_level_per_eV_cm3": 4.7e+21}}, "band_at_the_fermi_surface": {"slope_over_the_undoped_band's": 0.96, "at_each_pair_of_k_points": [0.96, 0.96], "with_only_the_seven_nearest_put_down_to_the_array": 0.96, "with_the_array's_own_slowing": 0.95, "weight_kept_percent": 97, "on_the_dopant_percent": 0.1, "on_the_replaced_atom_when_undoped_percent": 1.0}, "scattering_potential_for_holes_eV_ang3": 21.0}, "no_result": {"HSE06": "It wasn't run in this cell."}, "agreement": "The methods agree on the number of free carriers. At the undoped lattice the gap widens in r²SCAN, TASK and LAK. Against the rigid bands', the optical mass changes by no more than 8% in r²SCAN and LAK."}, "run_times": ["PBEsol relaxation of a doped cell in VASP, 6 runs (72 atoms): 816 to 2,480 s each on 8 vCPUs (AMD EPYC, Intel Xeon).", "r²SCAN+rVV10 relaxation of a doped cell in VASP, 3 runs (72 to 144 atoms): 1,348 to 8,401 s each on 32 vCPUs (AMD EPYC, Intel Xeon).", "r²SCAN bands of the doped cell in VASP (144 atoms): 4,826 s on 32 vCPUs (AMD EPYC).", "r²SCAN bands of the undoped cell in VASP (144 atoms): 4,012 s on 32 vCPUs (Intel Xeon).", "r²SCAN bands of the undoped cell with carriers in a uniform background in VASP (144 atoms): 3,757 s on 32 vCPUs (AMD EPYC).", "TASK bands of the doped cell in VASP (144 atoms): 6,020 s on 32 vCPUs (AMD EPYC).", "TASK bands of the undoped cell in VASP (144 atoms): 4,010 s on 32 vCPUs (AMD EPYC).", "TASK bands of the undoped cell with carriers in a uniform background in VASP (144 atoms): 3,504 s on 32 vCPUs (Intel Xeon).", "LAK bands of the doped cell in VASP (144 atoms): 4,067 s on 32 vCPUs (AMD EPYC).", "LAK bands of the undoped cell in VASP (144 atoms): 9,189 s on 32 vCPUs (Intel Xeon).", "LAK bands of the undoped cell with carriers in a uniform background in VASP (144 atoms): 4,595 s on 32 vCPUs (Intel Xeon).", "r²SCAN+rVV10 stress of the doped cell in VASP (144 atoms): 5,836 s on 32 vCPUs (AMD EPYC).", "r²SCAN+rVV10 stress of the undoped cell in VASP (144 atoms): 4,618 s on 32 vCPUs (AMD EPYC)."]}